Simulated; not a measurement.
{"formula": "CaY2ZrO6", "space_group": "R3", "property": "point defect", "of": {"defect": "Ca vacancy"}, "method": {"name": "r²SCAN supercell at one k-point, searched from several starting structures in PBEsol, corrected for its size, and set against HSE06's band edges", "program": "VASP 6.6.1, with our DFT code for the band edges and the permittivity, and pydefect 0.10.1 for the correction", "known_error": "This sort of defect wasn't checked systematically, but donors' levels deeper than 0.1 eV were 0.4 eV from measured ones on average, and anion vacancies' 0.6 eV, and localised holes were up to 0.8 eV too deep; formation energies were 0.5 eV off for Schottky and Frenkel pairs, nearly all in halides, and a like calculation of neutral oxygen vacancies was 0.8 eV off."}, "notes": ["Charges from +4 to −2 were calculated, in a supercell of 60 atoms whose images lie 10.0 Å apart. There, at one mean-value k-point, away from Γ, VASP relaxed 49 defect structures with PBEsol, and then, with r²SCAN, the best at each charge that the defect held. A relaxation stops, often at its first step in the second functional, once it is predicted to gain under 4 meV more in the first or 8 meV in the second, and that gain is counted. One that runs out of steps may have up to 50 meV left. The size correction (after Kumagai and Oba) uses a static permittivity of 14.8 to 15.3 by axis.", "At a charge of 0 or above, the vacancy's holes can bond the anions around it in many ways. So further starting structures brought those anions together, or moved one towards the empty site. The most promising new structures, if any, were also relaxed in r²SCAN, and count where it finds them clearly lower. A still lower one isn't ruled out.", "The remaining notes are on the crystal's structure and ground state.", "The gap in r²SCAN is typically 20 to 30% too narrow, by our tests."], "caution": "Some of these results are doubtful; see the notes after them.", "values": {"host_band_gap_eV": 6.23, "stable_charges": [3, 2, -1, -2], "further_charges_may_be_stable": true, "transition_levels": [{"charges": "+3/+2", "above_valence_band_eV": 0.91, "below_conduction_band_eV": 5.33}, {"charges": "+2/-1", "above_valence_band_eV": null, "below_conduction_band_eV": null}, {"charges": "-1/-2", "above_valence_band_eV": 1.76, "below_conduction_band_eV": 4.47, "kind": "hole localised at the defect"}], "formation_energy_with_fermi_level_at_valence_band_top_eV": {"+4": null, "+3": null, "+2": 2.07, "+1": 3.2, "0": 4.53, "-1": 5.19, "-2": 6.95}, "formation_energy_with_fermi_level_in_mid_gap_eV": 0.72, "growth_for_these_energies": {"favours_the_defect": "most", "chemical_potentials_from_elements_at_0_K_eV": {"Ca": -5.43}, "in_equilibrium_with": ["the phases into which the crystal would decompose, in its place", "O₂ gas at 1000 K and 1 bar", "solid Y₂O₃ from the Materials Project", "solid CaZrO₃ from the Materials Project", "solid Y₄Zr₃O₁₂ from the Materials Project"]}, "opposite_growth": {"chemical_potentials_from_elements_at_0_K_eV": {"Ca": -0.81}, "in_equilibrium_with": ["the phases into which the crystal would decompose, in its place", "solid CaZrO₃ from the Materials Project", "solid Zr₂O from OQMD", "solid Ca₂ZrO₄ (structure by analogy)"], "adds_to_formation_energy_eV": 4.62}, "unpaired_electrons": {"+3": 1, "+2": 0, "-1": 1, "-2": 0}, "capture_of_a_carrier": {"charge_before": -1, "captures": "electron", "zero_phonon_line_eV": 4.47, "relaxation_energy_eV": 1.34, "mean_phonon_energy_meV": 56, "huang_rhys_factor": 24.1, "classical_barrier_to_nonradiative_capture_eV": 1.84, "emission_peak_if_radiative_eV": 3.14, "emission_width_at_300_K_eV": 0.72}}, "structure": {"cell": {"a": 5.707, "c": 14.949}, "sites": [["Ca", "3a", 0, 0, 0], ["Y", "3a", 0, 0, 0.2188], ["Y", "3a", 0, 0, 0.7207], ["Zr", "3a", 0, 0, 0.5086], ["O", "9b", 0.01, 0.3697, 0.7807], ["O", "9b", 0.0586, 0.6748, 0.2741]], "relaxed_in": "r²SCAN", "starting_structure": "a calculated one from the Alexandria database"}, "ground_state": {"method": "r²SCAN", "program": "our DFT code", "energy_above_hull_meV_per_atom": 43, "magnetic_order": "none"}, "notes_on_the_results": {"notes": ["Aligned by the mean electrostatic potential, HSE06's valence-band top lies 0.75 eV below r²SCAN's, and its conduction-band bottom 0.30 eV above r²SCAN's, whose gap is 5.17 eV with the supercell's settings. Unless it is said below, a deep level stays put while those edges move, so its depth changes by that edge's shift.", "The level (+2/−1) isn't settled, since if the localised hole comes out too deep, it comes out too near the valence band. The crossing (+2/−2) doesn't depend on that, and lies 1.22 eV above the valence-band top. At the level (−1/−2) the hole is localised on a pair of O that were 2.69 Å apart. Its energy is taken from the orbital that it empties, in the distorted cell with that orbital filled, since r²SCAN would spread it out, and moves with the valence-band top from r²SCAN to HSE06.", "At a charge of −2, its 6 nearest O (at first 2.29 to 2.46 Å away) move about 0.15 Å outwards. At a charge of +2, one O atom nearby moves 2.3 Å, into the empty site, and then has 2 O at 1.47 to 1.52 Å. At a charge of +3, with one unpaired electron and 77% of the atoms' spin on two O, one O atom nearby moves 2.3 Å, into the empty site, and then has 2 O at 1.33 to 1.42 Å. At a charge of −1 the defect has the localised hole. It is shared by two O, which close from 2.69 to 2.35 Å and hold 55% and 29% of its orbital.", "At a charge of 0 it or the atoms near it can rearrange, but the best such structure that was found misses being stable by 0.38 eV where it comes nearest: one O atom nearby moves 1.3 Å, and then has 1 O at 1.51 Å.", "These energies put the crystal 43 meV per atom above its competing phases of other formulas, so it is taken as level with them, which narrows the chemical potentials' range or fixes them.", "At a charge of −1 the defect can capture an electron from the conduction-band bottom, which frees 4.47 eV. The atoms then move, by 2.8 amu^½ Å in mass-weighted distance, and give 1.34 eV to phonons, so the emission peaks at 3.14 eV. Of that relaxation, 0.35 eV is the correction for the cell's size, mostly for the ions' polarisation beyond it. The motion and its forces are only those within the cell. By the forces that set off that motion, the phonons' mean energy is 56 meV, and so the Huang–Rhys factor is 24. That makes the band 0.64 eV wide at half its height in the cold, and 0.72 eV at 300 K. The two states' parabolas cross 1.8 eV up, which is the classical barrier to capture without light. Any error in HSE06's gap passes into these energies. Stiff modes rule the phonons' mean energy, so the Huang–Rhys factor is a lower bound. The electron is taken from its band's edge, though by this method it first traps itself in this crystal, by 0.60 eV, which would lower the zero-phonon line by as much. In our tests in GaN, this method's emission peaks were 0.15 to 0.9 eV too low.", "Where this defect's charge is +4, +3, +2 or +1, an atom has left its site, or a carrier lies some way off, so the defect has no clear centre. The size correction's point charge is then put at whichever of several places, among the defect's parts, makes the correction largest. One point charge describes so extended a defect only roughly, so those energies and their levels are less sure.", "By this method a hole also traps itself in the perfect crystal, by 0.76 eV, so no more than the rest of its depth binds it to the defect.", "These numbers aren't settled, and are only for information. Counted from the valence-band top, the runs put the level (+2/−1) at 1.04 eV.", "O₂ is taken as no richer than at 1000 K and 1 bar, and all else is at 0 K. With the Fermi level less than 2.76 eV below the conduction-band bottom its energy is below zero, so it would form until it had pushed the Fermi level back.", "By this method, the last hole at a charge of +3 is bound hardly more deeply, if at all, than one that traps itself in the perfect crystal, which gains 0.76 eV with its self-interaction avoided. So it may belong or pass to the host, and that charge may not be stable. Only the nearest neighbours are listed, so longer bonds may be left out. HSE06 often makes so wide a gap too narrow, by a few tenths of an eV or, in the widest, by over 2 eV, so levels may lie further from one edge or both than is given, and one just inside the true gap may be missed. The edges' error also passes into the formation energies of charged states, and of those with a shallow or localised carrier.", "At one or more charges, the potentials at the distant atoms, on which the correction for the supercell's size is aligned, disagree among themselves. So that correction is unusually uncertain there, and the values that it's likeliest to spoil aren't given."]}, "run_times": {"this_property": ["Our DFT code, r²SCAN single point (10 atoms, 4×4×4 k-mesh): 6 s on 4 vCPUs (AMD EPYC).", "Our DFT code, HSE06 single point with band energies (10 atoms, 50 k-points, bands at 6 k-points): 74 s on 16 vCPUs (AMD EPYC).", "Our DFT code, r²SCAN single point with band energies (10 atoms, 5×5×5 k-mesh, bands at 4 k-points): 5 s on 4 vCPUs (AMD EPYC).", "Our DFT code, r²SCAN DFPT Γ-point phonons, permittivity and Born charges with their ground state (10 atoms, 4×4×4 k-mesh, further k-points of its own for the field's response): 19 s on 16 vCPUs (AMD EPYC).", "pydefect, finite-size charge corrections, 57 runs: 2 to 3 s each on 4 vCPUs, summing to 2.0 min.", "Its runs, timed or not, include those on the perfect crystal, and any on an element, but not those behind its hull of competing phases."]}}